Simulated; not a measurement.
{"formula": "RhSb", "space_group": "Pnma", "property": "Bader charges", "method": {"name": "r²SCAN, with Bader's analysis of the density", "program": "our DFT code", "known_error": "In our tests on over 100 crystals, our DFT code's and VASP's mean charges of an element differed by 0.01 e in the median, and by about 0.3 e at most, in perchlorates, where our DFT code's match a calculation with all the electrons."}, "notes": ["A Bader charge is not an oxidation state: in a salt it's usually smaller, and in an alloy it also counts how the atoms share the space.", "Our own script averages the atoms' charges, and gives any maximum of the density on a bond between two like atoms of a non-metal or metalloid to those atoms.", "Electrons between the atoms, as in an electride, count as an atom's unless the density has a maximum there.", "The values leave out spin–orbit coupling."], "structure": {"cell": {"a": 6.005, "b": 3.876, "c": 6.403}, "sites": [["Rh", "4c", 0.0051, 0.25, 0.1961], ["Sb", "4c", 0.1978, 0.25, 0.5901]], "relaxed_in": "r²SCAN", "starting_structure": "a measured one from the Crystallography Open Database"}, "values": {"mean_charges_e": {"Rh": -0.47, "Sb": 0.47}, "mean_basin_volumes_Å3": {"Rh": 17.6, "Sb": 19.6}}, "ground_state": {"method": "r²SCAN", "program": "our DFT code", "energy_above_hull_meV_per_atom": 0, "magnetic_order": "none"}, "run_times": {"this_property": ["Our DFT code, r²SCAN single point with Bader charges (8 atoms, 600 k-points): 18 s on 4 vCPUs (AMD EPYC)."]}}